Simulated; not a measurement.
{"formula": "CaBiVO5", "space_group": "Pbca", "property": "electronic permittivity and Born charges", "method": {"name": "HSE06 perturbation theory, with the ions held, on the structure from r²SCAN", "program": "dft", "known_error": "In our tests of HSE06 on 19 crystals without moments, the electronic permittivity was typically 2% from the measured one, and at worst 35% too low."}, "notes": ["The indices and the reflectance, at normal incidence, hold well below the gap and above the vibrations, and the polarisability is by Clausius and Mossotti's relation. A single permittivity is a mean over directions, and the single index and the reflectance follow from the mean electronic permittivity. The principal indices are listed lowest first, and the birefringence is their spread.", "Tensors have x along a and y in the plane of a and b, and a Born tensor is that of the atom at its site's listed position, with a row for each direction of the field. An element's sites are numbered in the structure's order.", "The structure's stability wasn't tested in HSE06.", "The values leave out spin–orbit coupling.", "The remaining notes are on the crystal's structure and ground state.", "With spin–orbit coupling a gap in r²SCAN is usually too narrow, so it needn't be nearer the real one than the gap without."], "caution": "The crystal's structure or ground state is in some doubt; see the notes after the results.", "values": {"electronic_permittivity": 3.94, "refractive_index": 1.99, "principal_refractive_indices": [1.967, 1.975, 2.014], "birefringence": 0.047, "reflectance_below_the_gap": 0.109, "electronic_polarisability_Å3_per_formula_unit": 14.0, "electronic_permittivity_tensor": [[3.87, 0, 0], [0, 3.9, 0], [0, 0, 4.05]], "born_charges_e": [{"site": "Ca", "mean": 2.87, "tensor": [[2.83, -0.04, -0.25], [-0.02, 3.18, -0.27], [0.11, -0.1, 2.6]]}, {"site": "Bi", "mean": 4.04, "tensor": [[4.23, 0.3, -0.06], [0.18, 3.53, 0.89], [-0.89, 0.85, 4.37]]}, {"site": "V", "mean": 3.98, "tensor": [[3.43, 0.12, 0.32], [-0.27, 4.24, 0.02], [0.68, 0.41, 4.27]]}, {"site": "O1", "mean": -2.45, "tensor": [[-1.8, -0.55, 0.09], [-0.54, -3.03, -1.76], [-0.08, -1.96, -2.53]]}, {"site": "O2", "mean": -1.93, "tensor": [[-1.46, 0.78, 0.52], [0.93, -2.45, -1.08], [0.48, -1.0, -1.87]]}, {"site": "O3", "mean": -2.34, "tensor": [[-1.68, -0.2, -1.16], [-0.09, -1.85, -0.91], [-1.06, -1.36, -3.49]]}, {"site": "O4", "mean": -1.86, "tensor": [[-2.75, -0.77, -0.58], [-0.98, -1.51, -0.53], [-0.61, -0.27, -1.33]]}, {"site": "O5", "mean": -2.32, "tensor": [[-2.82, 0.19, 1.24], [0.23, -2.11, 0.02], [0.56, 0.11, -2.02]]}]}, "structure": {"cell": {"a": 5.442, "b": 15.605, "c": 11.184}, "sites": [["Ca", "8c", 0.0059, 0.0527, 0.1408], ["Bi", "8c", 0.044, 0.7326, 0.1526], ["V", "8c", 0.0125, 0.0979, 0.5964], ["O", "8c", 0.0544, 0.1944, 0.6737], ["O", "8c", 0.1246, 0.5237, 0.8172], ["O", "8c", 0.1707, 0.623, 0.0254], ["O", "8c", 0.2057, 0.5669, 0.5476], ["O", "8c", 0.2445, 0.1555, 0.2682]], "relaxed_in": "r²SCAN", "starting_structure": "a measured one from the Crystallography Open Database"}, "ground_state": {"method": "r²SCAN", "program": "dft", "energy_above_hull_meV_per_atom": 0, "magnetic_order": "none"}, "notes_on_the_results": {"notes": ["The remaining notes are on the crystal's structure and ground state.", "Learned potentials relaxed some other structures of this formula and put them higher, and DFT didn't calculate them, so one may still be lower.", "The ground state's band edges weren't searched for again with spin–orbit coupling, so its gap with that may be too wide.", "Without spin–orbit coupling, a wide gap in r²SCAN of an oxide of Bi is typically within about 10% of the measured edge of absorption."]}, "run_times": {"this_property": ["HSE06 single point (64 atoms, 4 k-points): 63 s on 16 vCPUs (Intel Xeon).", "HSE06 DFPT permittivity and Born charges with their ground state (64 atoms, 4 k-points, further k-points of its own for the field's response): 4.7 min on 32 vCPUs (Intel Xeon).", "Together these used 2.8 vCPU-hours."]}}